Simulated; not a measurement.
{"formula": "YB3O6", "space_group": "Ibam", "property": "quasiparticle band gap", "method": {"name": "G₀W₀ from r²SCAN, without phonons or spin–orbit coupling, but for the values that name the coupling", "program": "dft", "known_error": "In our tests on 11 crystals to which it gave over 7 eV, G₀W₀ from r²SCAN missed the measured band gap by 0.45 eV on average and by up to 0.9, and was too wide in all five oxides and too narrow in three of four fluorides."}, "notes": ["For the gap with spin–orbit coupling, each band edge is moved as the coupling moves it in r²SCAN.", "Excitons absorb light below this gap: by some tens of meV in a covalent semiconductor, by up to several tenths of an eV in an oxide, and by 1 to 4 eV where molecular ions or separate groups, such as NO₂⁻ or VO₄³⁻, hold them.", "The DFT code gives the quasiparticle levels, and our own scripts extrapolate them in plane waves and k-points and interpolate them onto a denser mesh of k-points.", "Coordinates of k are in the reciprocal axes of the conventional cell."], "caution": "Some of these results are doubtful; see the notes after them.", "structure": {"cell": {"a": 6.063, "b": 8.327, "c": 7.759}, "sites": [["Y", "4a", 0, 0, 0.25], ["B", "4b", 0.5, 0, 0.25], ["B", "8j", 0.1199, 0.3142, 0], ["O", "8j", 0.0664, 0.1588, 0], ["O", "16k", 0.1529, 0.3997, 0.1519]], "relaxed_in": "r²SCAN", "starting_structure": "a calculated one from the Alexandria database"}, "values": {"band_gap_eV": 8.24, "gap_type": "indirect", "valence_top_at": "zone-boundary point k = (0, 1, 0)", "conduction_bottom_at": "Γ", "least_direct_gap_eV": 8.51, "least_direct_gap_at": "Γ", "numerical_error_eV": 0.11, "quasiparticle_weight_at_valence_top": 0.81, "quasiparticle_weight_at_conduction_bottom": 0.86, "gap_between_the_same_states_in_r²SCAN_eV": 5.65, "gap_between_the_same_states_with_bare_exchange_eV": 16.3, "band_gap_with_spin_orbit_eV": 8.24, "least_direct_gap_with_spin_orbit_eV": 8.51}, "ground_state": {"method": "r²SCAN", "program": "dft", "energy_above_hull_meV_per_atom": 0, "band_gap_eV": 5.64, "magnetic_order": "none"}, "notes_on_the_results": {"notes": ["Those differ slightly, which adds to the error of any difference between the runs, and can by itself fail a check.", "On 64 k-points, with the screening and the empty bands cut off at 100 eV, G₀W₀'s gap is an unconverged 7.58 eV. Extrapolating the mesh, from 24 and 64 points, changes that by 0.00 eV. Extrapolating the basis, by runs with harder PAW files and cutoffs of up to 260 eV on a coarser mesh, and by a remainder that is fitted to higher cutoffs in small cells, changes it by +0.66 eV. The numerical error is about ±0.11 eV, mostly from the basis.", "Leaving out phonons usually makes so wide a gap wider than the real one, but G₀W₀ itself can fall short here, and the two errors then partly cancel: against measured gaps with the phonons' narrowing removed, G₀W₀ from r²SCAN was 0.3 eV too narrow in MgO and 0.9 in LiF.", "Spin–orbit coupling changes r²SCAN's gap by under 0.02 eV."]}, "run_times": {"this_property": ["G₀W₀@r²SCAN quasiparticle energies with their ground state, 2 runs (20 atoms, 501 bands, 100 eV screening cutoff): 10 s (4 k-points) and 34 s (24 k-points) on 4 vCPUs (AMD EPYC).", "G₀W₀@r²SCAN quasiparticle energies with their ground state (20 atoms, 4×4×4 k-mesh, 501 bands, 100 eV screening cutoff): 29 s on 16 vCPUs (Intel Xeon).", "G₀W₀@r²SCAN quasiparticle energies with their ground state, 2 runs (20 atoms, 4 k-points): 60 s (535 bands, 105 eV screening cutoff) and 2.6 min (999 bands, 165 eV screening cutoff) on 4 vCPUs (AMD EPYC).", "G₀W₀@r²SCAN quasiparticle energies with their ground state (20 atoms, 4 k-points, 1,920 bands, 260 eV screening cutoff): 4.7 min on 16 vCPUs (AMD EPYC).", "r²SCAN single point with band energies, 2 runs (20 atoms, 45 k-points): 7 s (bands at 15 k-points) and 7 s (bands at 1 k-point) on 4 vCPUs (AMD EPYC).", "r²SCAN+SOC single point with band energies (20 atoms, 45 k-points, with a search for the band edges over many further k-points): 18 s on 16 vCPUs (Intel Xeon).", "Together these used 1.8 vCPU-hours."]}}